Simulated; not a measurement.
{"material": "amorphous Hf₇₃Lu₁₆Al₁₁ oxynitride with 50% N", "nominal_atomic_percent": {"Al": 4.41, "Hf": 29.29, "Lu": 6.42, "N": 29.94, "O": 29.94}, "how_its_cells_were_made": "The learned potential PET-MAD-S 1.6 cooled 6 melts of about 98 atoms (starting temperature 4100 to 4400 K) at 91 to 98 K/ps, with its pressure corrected to DFT's, to 45% of their starting temperature, and then to 300 K in a few ps. VASP, in r²SCAN+rVV10 without spin, then relaxed each glass's atoms and volume at 0 K. Springs kept the hot anions from pairing. So fast a quench leaves more disorder than a real glass has, and the composition may really crystallise or unmix.", "cells": 6, "density": {"method": "The volume that VASP's r²SCAN+rVV10 gave after the learned potential's quench.", "known_error": "It was 4% from the measured density (root mean square) in 45 oxide glasses and dense films.", "g_per_cm3": 9.46}, "thermal_conductivity": {"method": "Calculated by the harmonic theory of Allen and Feldman, in r²SCAN+rVV10 without spin, by our plane-wave PAW DFT code. That relaxed each cell's atoms again at its volume, to 0.003 eV/Å, and found its force constants by perturbation theory, at 500 eV and Γ. They were interpolated to 4×4×4 wavevectors, with the long-ranged forces of the Born charges. A mode's diffusivity sums its couplings to the others by the heat flux, and we gave that sum's delta function a Gaussian's standard deviation of 1.1 to 1.2 meV, which is four spacings of the lower half of the modes. The modes have Bose–Einstein statistics, and the structure is frozen at every temperature. Anharmonicity, the long free paths of sound waves, any electrons' heat and a film's interfaces are left out.", "known_error": "It usually reads low, and it failed its check on films. For about 55 bulk oxide glasses at room temperature, it gave a median 0.8 of the measured value, and 0.65 to 1.1 for eight in ten. About a quarter of those were measured as diffusivities, which we multiplied by our own heat capacities. For 19 oxide and nitride films the median was 0.8 too, but that range was 0.5 to 1.6, and it predicted the changes between one laboratory's films no better than assuming none. In–Zn and In–Ga–Zn oxides read 0.45 to 0.75, and no oxide of Hf or Zr could be checked. Other temperatures are nearly unchecked, and the cold values can be much lower still, as Si₃N₄'s was at 100 K.", "numerical_tests": "In tests on three to fourteen oxide cells each, other k-points, a higher cutoff or HSE06 moved the value at 300 K by under 2%. Twice the atoms moved Al₂O₃'s by 2%, and SiO₂'s by −1 ± 8%. VASP's force constants, with our own sum, agreed within 3% in two cells.", "cautions": ["Some of these results are doubtful; see the notes after them."], "at_300_k_w_per_m_k": 0.763, "its_standard_error_over_the_cells": 0.01, "by_cell_at_300_k_w_per_m_k": {"1": 0.8, "2": 0.705, "3": 0.772, "4": 0.765, "5": 0.76, "6": 0.775}, "thermal_diffusivity_at_300_k_mm2_per_s": 0.317, "by_temperature_w_per_m_k": {"100 K": 0.391, "150 K": 0.523, "200 K": 0.627, "250 K": 0.705, "300 K": 0.763, "400 K": 0.836, "500 K": 0.878, "600 K": 0.903}, "notes_on_the_results": {"cautions": ["In cell 2, some interpolated modes away from Γ are imaginary, and are left out."]}}, "minimum_thermal_conductivity": {"method": "Cahill and Pohl's formula, for comparison, with the speeds of sound from Voigt's averages of VASP's r²SCAN+rVV10 elastic constants. For those a learned potential proposed how the ions follow a strain.", "known_error": "For about 75 oxides and nitrides, the value at 300 K was a median 1.0 times the measured one, and 0.7 to 1.6 for eight in ten. Such cells' Young's moduli average about a fifth under the measured ones, so the speeds are probably a tenth low.", "longitudinal_and_transverse_speeds_km_per_s": [4.71, 2.48], "at_300_k_w_per_m_k": 0.89, "at_high_temperature_w_per_m_k": 0.98}, "thermodynamics": {"method": "Our harmonic sums over the same r²SCAN+rVV10 modes of our DFT code, at constant volume.", "known_error": "They weren't checked against measurements. They leave out anharmonicity, expansion, the glass transition and the configurational entropy.", "heat_capacity_j_per_g_k": {"100 K": 0.112, "150 K": 0.162, "200 K": 0.202, "250 K": 0.232, "300 K": 0.255, "400 K": 0.284, "500 K": 0.301, "600 K": 0.311}, "vibrational_entropy_at_300_k_j_per_k_and_mole_of_atoms": 20.8, "zero_point_energy_mev_per_atom": 68.1}, "vibrations": {"method": "Our sums over the same harmonic r²SCAN+rVV10 modes and Allen–Feldman diffusivities of our DFT code, with the cells pooled. A participation ratio is 1 where all atoms share a mode's energy equally.", "known_error": "They weren't checked against measurements. In four cells of various glasses, VASP's wavenumbers agreed within about 5 cm⁻¹ (root mean square). So small a cell describes the lowest band poorly, and overstates a localised mode's participation ratio.", "columns": ["per cent of the modes", "their mean diffusivity in mm²/s", "per cent of the conductivity at 300 K", "their mean participation ratio at Γ", "per cent of the infrared intensity at Γ, by the Born charges of every cell"], "by_wavenumber_per_cm": {"0 to 50": [2.2, 0.772, 7.2, 0.17, 0.2], "50 to 100": [9.3, 0.438, 16.9, 0.24, 0.8], "100 to 150": [11.8, 0.363, 17.4, 0.26, 1.4], "150 to 200": [8.9, 0.298, 10.6, 0.28, 2.5], "200 to 250": [6.9, 0.193, 5.1, 0.3, 4.8], "250 to 300": [5.4, 0.219, 4.3, 0.26, 8.4], "300 to 350": [6.0, 0.267, 5.5, 0.26, 13.7], "350 to 400": [5.9, 0.295, 5.6, 0.28, 12.5], "400 to 450": [6.6, 0.293, 5.8, 0.28, 12.8], "450 to 500": [6.6, 0.303, 5.6, 0.28, 10.4], "500 to 550": [6.4, 0.29, 4.7, 0.27, 8.8], "550 to 600": [5.6, 0.289, 3.7, 0.27, 6.9], "600 to 650": [4.5, 0.277, 2.6, 0.25, 5.4], "650 to 700": [3.9, 0.278, 2.0, 0.24, 3.4], "700 to 750": [3.7, 0.267, 1.7, 0.23, 2.8], "750 to 800": [2.9, 0.186, 0.8, 0.14, 2.0], "800 to 850": [2.1, 0.123, 0.3, 0.08, 1.8], "850 to 900": [0.9, 0.065, 0.1, 0.04, 1.1], "900 to 950": [0.2, 0.035, 0.0, 0.02, 0.2], "950 to 1000": [0.1, 0.062, 0.0, 0.01, 0.1]}}, "dielectric_response": {"method": "Perturbation theory in r²SCAN+rVV10 by our DFT code, on a shifted 2×2×2 mesh, with the ions' part from the harmonic modes at Γ. One soft mode can dominate that part in a cell, so these are medians over every cell.", "known_error": "These weren't themselves checked against measurements. In 356 oxide cells both constants were a median 2% above those of a method in VASP, whose static constant erred by about 25% against measured oxides. That one was 1.6 to 1.8 times too high for five of nine films with much La or Zr, and only 0.4 to 0.6 of the four highest measured constants, those of Nb₂O₅, SrTa₂O₆, LaLuO₃ and a bismuth borate.", "electronic_dielectric_constant": 5.65, "static_dielectric_constant": 25.7, "mean_born_charges_e": {"Al": 2.75, "Hf": 4.78, "Lu": 3.76, "N": -3.22, "O": -2.65}}, "run_times": ["r²SCAN+rVV10 relaxation, perturbation theory with a field and Allen–Feldman sums in our DFT code, 6 runs (97 to 100 atoms): 589 to 1,093 s each on 16 vCPUs (AMD EPYC)."]}